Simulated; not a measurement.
{"formula": "La6MgAg5", "space_group": "Immm", "property": "Bader charges", "method": {"name": "r²SCAN, with Bader's analysis of the density", "program": "our DFT code", "known_error": "In our tests on over 100 crystals, our DFT code's and VASP's mean charges of an element differed by 0.01 e in the median, and by about 0.3 e at most, in perchlorates, where our DFT code's match a calculation with all the electrons."}, "notes": ["Sites are numbered by element in the order of the structure's list, and are given only where an element's atoms differ by 0.05 e or more.", "A Bader charge is not an oxidation state: in a salt it's usually smaller, and in an alloy it also counts how the atoms share the space.", "Our own script averages the atoms' charges, and gives any maximum of the density on a bond between two like atoms of a non-metal or metalloid to those atoms.", "Electrons between the atoms, as in an electride, count as an atom's unless the density has a maximum there."], "values": {"mean_charges_e": {"La": 1.21, "Mg": -0.03, "Ag": -1.44}, "charges_of_unlike_sites_e": {"Ag1": -1.42, "Ag2": -1.51, "Ag3": -1.39}, "mean_basin_volumes_Å3": {"La": 26.1, "Mg": 22.3, "Ag": 32.0}}, "structure": {"cell": {"a": 5.388, "b": 7.74, "c": 16.262}, "sites": [["La", "4g", 0, 0.2657, 0], ["La", "8l", 0, 0.2453, 0.3273], ["Mg", "2b", 0, 0.5, 0.5], ["Ag", "2c", 0.5, 0.5, 0], ["Ag", "4i", 0, 0, 0.1494], ["Ag", "4j", 0.5, 0, 0.3332]], "relaxed_in": "r²SCAN", "starting_structure": "a calculated one from the Alexandria database"}, "ground_state": {"method": "r²SCAN", "program": "our DFT code", "energy_above_hull_meV_per_atom": 18, "magnetic_order": "none"}, "run_times": {"this_property": ["Our DFT code, r²SCAN single point with Bader charges (12 atoms, 243 k-points): 57 s on 4 vCPUs (AMD EPYC)."]}}